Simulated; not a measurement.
{"formula": "Ba3W2O9", "space_group": "R-3m", "property": "Seebeck coefficient against doping and temperature", "of": {"carriers": "holes"}, "method": {"name": "Boltzmann equation at a constant relaxation time, on HSE06's bands with spin–orbit coupling, as our own script fitted them to its levels and r²SCAN's", "program": "The DFT code and BoltzTraP2 26.3.1", "known_error": "In our only tests with gaps over 1 eV in r²SCAN, on three oxides and TiCoSb, whose gaps reach 2.2 eV, it fell short of all 14 measured coefficients, typically by a third."}, "notes": ["BoltzTraP2 interpolated the bands from 111 k-points that symmetry leaves distinct, and misses further points near the edges by about 1 meV.", "Each mass is that of one parabolic band with as many holes and the same conductivity or Seebeck coefficient.", "The values without an axis are for grains of all orientations side by side.", "While one sign of carrier conducts, the coefficient depends on how the relaxation time changes with energy, and not on its length. The second set of values has scattering in proportion to the density of states, which in doped crystals missed measurements by more, nearly always falling short, and sometimes had the wrong sign.", "Doping only moves the Fermi level in the static crystal's bands, which is crude at 10²¹ per cm³. Phonon drag and polarons are left out, and whether the crystal can be so doped or so heated isn't calculated.", "The remaining notes are on the crystal's structure and ground state.", "In a wide-gap oxide of Ti, V, Nb, Ta, Mo or W, the gap in r²SCAN is typically 0 to 15% below the measured edge of absorption, by our tests."], "caution": "Some of these results are doubtful; see the notes after them.", "values": {"net_doping_per_cm3": [1e+18, 1e+19, 1e+20, 1e+21], "seebeck_coefficient_microvolt_per_K": {"300 K": [778, 580, 382, 187], "600 K": [836, 638, 440, 242], "900 K": [866, 668, 469, 271]}, "seebeck_coefficient_with_scattering_by_density_of_states_microvolt_per_K": {"300 K": [758, 559, 362, 173], "600 K": [838, 640, 442, 247], "900 K": [870, 672, 474, 276]}, "seebeck_coefficient_by_axis_microvolt_per_K": {"a": {"300 K": [793, 595, 397, 203], "600 K": [853, 654, 456, 257], "900 K": [879, 680, 482, 282]}, "c": {"300 K": [745, 546, 347, 144], "600 K": [777, 579, 380, 176], "900 K": [800, 602, 403, 202]}}, "conductivity_over_relaxation_time_1e18_per_ohm_m_s": {"300 K": [0.0068, 0.068, 0.67, 6.4], "600 K": [0.0057, 0.057, 0.57, 5.5], "900 K": [0.0051, 0.051, 0.51, 5.0]}, "conductivity_over_relaxation_time_by_axis_1e18_per_ohm_m_s": {"a": {"300 K": [0.007, 0.07, 0.7, 6.9], "600 K": [0.0067, 0.067, 0.67, 6.7], "900 K": [0.0064, 0.064, 0.64, 6.4]}, "c": {"300 K": [0.0064, 0.064, 0.63, 5.5], "600 K": [0.0037, 0.037, 0.36, 3.2], "900 K": [0.0024, 0.024, 0.24, 2.2]}}, "fermi_level_below_the_valence_band_top_eV": {"300 K": [-0.18, -0.12, -0.06, 0.01], "600 K": [-0.4, -0.29, -0.17, -0.04], "900 K": [-0.64, -0.46, -0.28, -0.1]}, "conductivity_mass_in_electron_masses": {"300 K": [4.2, 4.2, 4.2, 4.4], "600 K": [4.9, 5.0, 5.0, 5.1], "900 K": [5.5, 5.5, 5.6, 5.7]}, "seebeck_mass_in_electron_masses": {"300 K": [9.1, 9.1, 9.0, 8.5], "600 K": [7.1, 7.1, 7.1, 6.8], "900 K": [6.0, 6.0, 6.0, 5.8]}, "highest_power_factor_over_relaxation_time_1e10_W_per_m_K2_s": {"300 K": 22, "600 K": 32, "900 K": 36}, "doping_at_that_power_factor_per_cm3": {"300 K": 1e+21, "600 K": 1e+21, "900 K": 1e+21}, "seebeck_coefficient_at_that_power_factor_microvolt_per_K": {"300 K": 187, "600 K": 242, "900 K": 271}, "gap_of_these_bands_eV": 4.08}, "structure": {"cell": {"a": 5.742, "c": 20.9}, "sites": [["Ba", "3a", 0, 0, 0], ["Ba", "6c", 0, 0, 0.2122], ["W", "6c", 0, 0, 0.3944], ["O", "9e", 0.5, 0, 0], ["O", "18h", 0.1584, 0.8416, 0.5624]], "relaxed_in": "r²SCAN", "starting_structure": "a calculated one from the Open Quantum Materials Database"}, "ground_state": {"method": "r²SCAN", "program": "dft", "energy_above_hull_meV_per_atom": 0, "magnetic_order": "none"}, "notes_on_the_results": {"notes": ["The bands are r²SCAN's, corrected by a fit to HSE06's own levels at 35 k-points. Near the edges the fit misses a point that is left out of it by about 2 meV, on average.", "The bands have a gap of 4.08 eV, against a gap of 3.09 eV in r²SCAN with spin–orbit coupling.", "Within 0.3 eV of their top, the valence bands have maxima at Γ (one valley), at Γ (one valley, 0.02 eV lower), at the zone-boundary point k = (0, 0, 1.5) (one valley, 0.04 eV lower), at the zone-boundary point k = (0, 0, 1.5) (one valley, 0.05 eV lower) and further off at other points. Here k is in the reciprocal axes of the conventional cell. Valleys with a barrier of under 15 meV between them count as one.", "The highest power factor is sought among the dopings of 10¹⁷ to 10²¹ per cm³ that give the coefficient the carriers' own sign, and leave the Fermi level within 0.5 eV of the gap. At 300, 600 and 900 K it is still rising at one of those limits."]}, "run_times": {"this_property": ["r²SCAN+SOC single point with band energies, 4 runs (14 atoms, 4×4×4 k-mesh): from 8 s (bands at 5 k-points) to 34 s (bands at 113 k-points) on 16 vCPUs (AMD EPYC), summing to 66 s.", "Gaussian-process model of a hybrid's correction to the bands, 3 runs: 2 s each on 4 vCPUs (AMD EPYC), summing to 6 s.", "HSE06+SOC single point with band energies, 2 runs (14 atoms, 25 k-points, light settings): 92 s (bands at 12 k-points) and 95 s (bands at 18 k-points) on 16 vCPUs (AMD EPYC).", "BoltzTraP2, band interpolation and Boltzmann transport (14 atoms, 13 bands, 111 irreducible k-points): 5 s on 4 vCPUs (AMD EPYC).", "BoltzTraP2, band interpolation and search for valleys (14 atoms, 13 bands, 111 irreducible k-points): 3 s on 4 vCPUs (AMD EPYC).", "Together these used 68 vCPU-minutes."]}}